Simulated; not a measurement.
{"formula": "Pt2Se3S", "space_group": "P-3m1", "property": "quasiparticle band gap", "method": {"name": "G₀W₀ from HSE06 with the DFT code's correction for the incomplete basis, without phonons or spin–orbit coupling", "program": "The DFT code, with the basis correction from", "known_error": "In our tests on 16 compounds of Ru, Pd, Os or Pt, G₀W₀ from HSE06 with the basis correction and the self-energy's diagonal alone missed 11 measured band gaps by 0.3 eV on average (by 53% in the median) and by 0.7 at worst, and was too wide in 10 and too narrow in 1. It lay from 0.14 eV above to 1.04 eV above the 5 measured optical gaps, which excitons can lower, and differed from them by 27% in the median. Spin–orbit coupling was included in 3 of those tests."}, "notes": ["Coordinates of k are in the reciprocal axes of the conventional cell."], "structure": {"cell": {"a": 7.353, "c": 5.3}, "sites": [["Pt", "1a", 0, 0, 0], ["Pt", "3e", 0.5, 0, 0], ["Se", "6i", 0.166, 0.834, 0.2529], ["S", "2d", "1/3", "2/3", 0.7886]], "relaxed_in": "r²SCAN+rVV10", "starting_structure": "a calculated one from the Alexandria database"}, "values": {"band_gap_eV": 0.37, "gap_type": "indirect", "valence_top_at": "Γ", "conduction_bottom_at": "near k = (0.43, 0, 0.31)", "least_direct_gap_eV": 0.92, "least_direct_gap_at": "near k = (0, 0.36, 0.16)", "numerical_error_eV": 0.25, "quasiparticle_weight_at_valence_top": 0.77, "quasiparticle_weight_at_conduction_bottom": 0.78, "gap_between_the_same_states_in_HSE06_eV": 0.32, "gap_between_the_same_states_with_bare_exchange_eV": 4.1, "band_gap_with_spin_orbit_eV": null}, "ground_state": {"method": "r²SCAN+rVV10", "program": "dft", "energy_above_hull_meV_per_atom": 4, "band_gap_eV": 0.07, "band_gap_with_spin_orbit_eV": 0.1, "magnetic_order": "none"}, "notes_on_the_results": {"notes": ["On 72 k-points, with the screening and the empty bands cut off at 100 eV, G₀W₀'s gap is an unconverged 0.61 eV between the final edge states. Extrapolating the mesh, from 18 and 72 points, changes that by 0.00 eV. The DFT code's own correction for the incomplete basis, taken from two further runs on that finer mesh, one without it and one with it and with the program's own choice of bands and screening cutoff, changes it by −0.24 eV. An edge lies between the mesh's points, where the correction is interpolated. The numerical error is about ±0.25 eV, mostly from the basis. The basis's share of that error isn't measured for this crystal, but is taken as 40% of the correction, and at least 0.25 eV.", "The compact d levels of Pt converge very slowly with the basis in GW, so where they form a band edge, the gap rests on the DFT code's correction for that basis, and may be off by a few tenths of an eV. Its accuracy isn't established for Pt, where the error may be larger.", "Spin–orbit coupling widens r²SCAN's gap by 0.02 eV.", "The gap with spin–orbit coupling isn't given. The coupling's effect is taken from r²SCAN's band edges, and without a hybrid the crystal has hardly any gap.", "As is usual, this G₀W₀ takes only the self-energy's diagonal, and linearises the quasiparticle equation. The weights Z are from the runs without the basis correction.", "The DFT code gives the quasiparticle levels and their correction for the basis, and our own scripts extrapolate them in k-points and interpolate them onto a denser mesh of k-points."]}, "run_times": {"this_property": ["G₀W₀@HSE06 quasiparticle energies with their ground state (12 atoms, 18 k-points, 653 bands, 100 eV screening cutoff): 44 s on 16 vCPUs (Intel Xeon).", "G₀W₀@HSE06 quasiparticle energies with their ground state (12 atoms, 72 k-points, 653 bands, 100 eV screening cutoff): 40 s on 60 vCPUs (Intel Xeon).", "r²SCAN+rVV10 single point with band energies (12 atoms, 150 k-points, bands at 12 k-points): 15 s on 4 vCPUs (Intel Xeon).", "G₀W₀@HSE06 quasiparticle energies without the basis correction, with their ground state (12 atoms, 72 k-points, 653 bands, 100 eV screening cutoff): 3.1 min on 4 vCPUs (Intel Xeon).", "G₀W₀@HSE06 quasiparticle energies with the basis correction, with their ground state (12 atoms, 72 k-points, 433 bands, 100 eV screening cutoff): 3.1 min on 4 vCPUs (Intel Xeon).", "r²SCAN single point, 2 runs (12 atoms): 7 s (36 k-points) and 18 s (175 k-points) on 4 vCPUs (AMD EPYC).", "r²SCAN single point with band energies, 2 runs (12 atoms, 150 k-points): 8 s (bands at 56 k-points) and 10 s (bands at 70 k-points) on 16 vCPUs (AMD EPYC).", "r²SCAN single point with band energies (12 atoms, 150 k-points, bands at 19 k-points): 15 s on 4 vCPUs (AMD EPYC).", "r²SCAN+SOC single point with band energies (12 atoms, 80 k-points, with a search for the band edges over many further k-points): 22 s on 16 vCPUs (Intel Xeon).", "r²SCAN single point with band energies (12 atoms, 150 k-points, bands at 5 k-points): 15 s on 4 vCPUs (Intel Xeon).", "Together these used 92 vCPU-minutes."]}}